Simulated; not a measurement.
{"formula": "Sc6Pd5Al", "space_group": "Cmmm", "property": "orbital make-up of the electronic states", "method": {"name": "r²SCAN, with Löwdin's projections of the states", "program": "our DFT code", "known_error": "In our tests on 61 crystals, our DFT code and VASP agreed within 0.05 eV on a centre and 1 point on a share nine times in ten, but another choice of orbitals often changes a share by 10 to 60% of itself, and typically moves a centre by 0.1 eV, or by 0.3 for an early metal's d and 0.7 for a metal's p."}, "notes": ["Our DFT code projects the states on free atoms' orbitals, made orthogonal by Löwdin's method, and our own script averages over energy, so counts and shares are approximate.", "A shell's centre is the mean energy of the middle 80% of its filled states, over all its element's atoms, and its marks are the means around their 10% and 90% points. Its count includes its share of the bonds, so a formally empty shell has one too.", "Energies are from the Fermi level, and states are counted down to −12 eV, or −17 for Sc 3d and Al 3p. A shell may have gaps between its marks, so its centre is a mean and needn't be a level. Weight in a distant band can pull a mark far out, and the centre too.", "Densities of states are of both spins, and are converged to about 5%, except beside narrow peaks and in dips. Those at the Fermi level are averaged over about 0.1 eV, so beside a steep edge they take in its tail.", "The rest of the states lies in shells that aren't named, such as most elements' outer s, or in no orbital, as between the atoms. Most metals' empty p shells aren't projected on, so their neighbours' counts and shares take in part of that weight.", "The d shell of Sc is wide enough to take in part of the neighbours' states, so its weight in the filled states and at the Fermi level can be too high."], "structure": {"cell": {"a": 4.664, "b": 14.142, "c": 6.621}, "sites": [["Sc", "4k", 0, 0, 0.2388], ["Sc", "8n", 0, 0.3298, 0.251], ["Pd", "2b", 0.5, 0, 0], ["Pd", "4i", 0, 0.1705, 0], ["Pd", "4j", 0, 0.1479, 0.5], ["Al", "2c", 0.5, 0, 0.5]], "relaxed_in": "r²SCAN", "starting_structure": "a calculated one from the Alexandria database"}, "values": {"filled_shells": {"Sc 3d": {"electrons_per_atom": 1.8, "centre_eV": -2.25, "lower_mark_eV": -4.4, "upper_mark_eV": -0.3}, "Pd 4d": {"electrons_per_atom": 9.3, "centre_eV": -3.65, "lower_mark_eV": -4.5, "upper_mark_eV": -2.6}, "Al 3p": {"electrons_per_atom": 2.7, "centre_eV": -2.42, "lower_mark_eV": -4.8, "upper_mark_eV": -0.5}}, "states_at_the_fermi_level_per_eV_per_atom": 0.64, "mean_states_per_eV_per_atom_in_ranges_from_the_fermi_level": {"−1.5 to 0 eV": 0.54, "−0.3 to 0 eV": 0.61, "0 to 0.3 eV": 0.68, "0 to 1.5 eV": 1.01}, "shares_at_the_fermi_level_percent": {"Sc 3d": 56, "Pd 4d": 13, "Al 3p": 7, "the rest": 24}, "states_at_the_fermi_level_per_eV_per_atom_of_its_element": {"Sc 3d": 0.72, "Pd 4d": 0.19, "Al 3p": 0.57}}, "ground_state": {"method": "r²SCAN", "program": "our DFT code", "energy_above_hull_meV_per_atom": 16, "magnetic_order": "none"}, "notes_on_the_results": {"notes": ["Within 1.5 eV of the Fermi level the density of states, per eV and atom and averaged over about 0.1 eV, is highest (1.55) at the upper end of that range. Within 1.5 eV of the Fermi level it is lowest (0.39) at the lower end of that range."]}, "run_times": {"this_property": ["Our DFT code, r²SCAN single point with density of states (12 atoms, 384 k-points, 2,250-point k-mesh for the density of states): 45 s on 16 vCPUs (AMD EPYC)."]}}